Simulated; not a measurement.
{"formula": "C14H28N2O8", "space_group": "P-1", "property": "band gap under pressure", "method": {"name": "r²SCAN+rVV10, from cells of slightly less and more volume with the shape and atoms relaxed, at 0 K", "program": "dft", "known_error": "In our tests of r²SCAN on nine mostly stiff crystals without moments, the gap's dE/d ln V was on average 1.0 eV from the measured one and its dE/dP 7 meV per GPa, though a soft crystal's error per GPa can be many times that."}, "notes": ["Its molecules, chains or layers are only weakly bound to one another, so the modulus, and any slope per GPa, is rough.", "The remaining notes are on the crystal's structure and ground state.", "In a crystal of molecules, the gap in r²SCAN+rVV10 was typically 35 to 45% narrower than by G₀W₀ in our tests."], "caution": "Some of these results are doubtful; see the notes after them.", "values": {"gap_slope_with_pressure_meV_per_GPa": -42.7, "gap_slope_with_log_volume_eV": 0.86, "least_direct_gap_slope_with_log_volume_eV": 0.61, "hydrostatic_bulk_modulus_GPa": 20.1}, "structure": {"cell": {"a": 5.477, "b": 8.387, "c": 8.803, "alpha": 97.1, "beta": 92.7, "gamma": 95.62}, "sites": [["C", "2i", 0.061, 0.4508, 0.0549], ["C", "2i", 0.0816, 0.8194, 0.0842], ["C", "2i", 0.2833, 0.3816, 0.6273], ["C", "2i", 0.3096, 0.2261, 0.0668], ["C", "2i", 0.2978, 0.9122, 0.6498], ["C", "2i", 0.3789, 0.447, 0.4859], ["C", "2i", 0.379, 0.9468, 0.4946], ["H", "2i", 0.0621, 0.5833, 0.8578], ["H", "2i", 0.0141, 0.9219, 0.1511], ["H", "2i", 0.029, 0.7603, 0.5392], ["H", "2i", 0.1704, 0.8562, -0.0161], ["H", "2i", 0.2297, 0.3334, 0.8745], ["H", "2i", 0.2087, 0.7664, 0.1569], ["H", "2i", 0.2284, 0.516, 0.1128], ["H", "2i", 0.2171, 0.1911, 0.166], ["H", "2i", 0.2327, 1.0039, 0.4397], ["H", "2i", 0.236, 0.5125, 0.4382], ["H", "2i", 0.368, 0.1216, -0.0016], ["H", "2i", 0.3881, 0.833, 0.4208], ["H", "2i", 0.3944, 0.3441, 0.3987], ["H", "2i", 0.4651, 0.3157, 0.1041], ["O", "2i", 0.0796, 0.2931, 0.6124], ["O", "2i", 0.1043, 0.8049, 0.6504], ["O", "2i", 0.4048, 0.4164, 0.7539], ["O", "2i", 0.4019, 0.9787, 0.7699], ["N", "2i", 0.1332, 0.2996, 0.9699]], "relaxed_in": "r²SCAN+rVV10", "starting_structure": "a measured one from the Crystallography Open Database"}, "ground_state": {"method": "r²SCAN+rVV10", "program": "dft", "energy_above_hull_meV_per_atom": 112, "band_gap_eV": 5.17, "magnetic_order": "none"}, "notes_on_the_results": {"notes": ["With 2% less and more volume (steps of 0.02 in ln V), and the shape and atoms relaxed, the pressure changes by +0.43 and −0.37 GPa, which is a bulk modulus of 20.1 GPa. Each 1% of volume changes a by 0.43%, b by 0.35% and c by 0.24%, and the angles too.", "The r²SCAN+rVV10 gap changes by −18 meV when squeezed and by +17 meV when stretched, so dE/d ln V is 0.86 eV and dE/dP is −42.7 meV per GPa.", "The least direct gap changes by −13 meV when squeezed and by +12 meV when stretched, so its dE/d ln V is 0.61 eV and its dE/dP is −30.4 meV per GPa.", "A slope of under 1 eV in the volume is within the method's error, so even its sign is unsure.", "The remaining notes are on the crystal's structure and ground state.", "Its volume ends 7% smaller than in the measured structure from which it began. The calculation leaves out thermal and zero-point expansion."]}, "run_times": {"this_property": ["r²SCAN+rVV10 relaxation in a fixed cell, 11 runs (52 atoms, 112 k-points): from 36 s (1 step) to 2.5 min (8 steps) on 16 vCPUs (Intel Xeon), summing to 14 min.", "r²SCAN+rVV10 single point with band energies, 3 runs (52 atoms, 24 k-points, bands at 77 k-points): 15 to 29 s each on 16 vCPUs (Intel Xeon), summing to 59 s.", "Together these used 4.0 vCPU-hours."]}}